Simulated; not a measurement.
{"formula": "Na2W2O7", "space_group": "Cmce", "property": "the electronic and static permittivities, Born charges and optical vibrations at Γ", "method": {"name": "the dielectric response, starting from the crystal as relaxed in PBEsol", "program": "our DFT code", "run_in": "PBEsol", "as_run": ["Our DFT code calculated the response to a field and the vibrations at Γ by perturbation theory in PBEsol, for the relaxed crystal."], "by_quantity": ["birefringence: PBEsol, of the electrons alone, at long wavelengths; in size", "refractive index: PBEsol, of the electrons alone, at long wavelengths"], "in_general": "Perturbation theory gives the electronic permittivity and, except in most magnets, the Born charges. Where it can't take the ground state's functional, another stands in. Harmonic vibrations give the ions' part. Against measurements, r²SCAN's electronic permittivity was typically 5% off (HSE06's 2%), at worst 31% high or 66% low, and the top frequency 3%. Across 120 crystals, r²SCAN's static permittivity was typically 4% off below 20, and 21% above. Our DFT code gives the electrons' response and force constants. A repeat uses VASP. Our own scripts take slopes where runs give only forces or Berry phases, impose symmetry and sum rules, find the modes, and apply Gonze and Lee's formulas."}, "notes": ["Our DFT code calculated the response to a field and the vibrations at Γ by perturbation theory in PBEsol, for the relaxed crystal."], "values": {"electronic_permittivity": 3.26, "static_permittivity": 9.2, "refractive_index": 1.806, "birefringence": 0.229, "lowest_optical_vibration_at_Γ_in_cm⁻¹": 31, "highest_vibration_at_Γ_without_the_longitudinal_shift_in_cm⁻¹": 964, "highest_vibration_at_Γ_with_the_longitudinal_shift_in_cm⁻¹": 964}, "structure": {"cell": {"a": 7.224, "b": 11.919, "c": 14.794}, "sites": [["Na", "8d", 0.2509, 0, 0], ["Na", "8f", 0, 0.169, 0.3455], ["W", "8e", 0.25, 0.4116, 0.25], ["W", "8f", 0, 0.247, 0.5863], ["O", "8f", 0, 0.1232, 0.0306], ["O", "8f", 0, 0.1254, 0.7812], ["O", "8f", 0, 0.14, 0.503], ["O", "16g", 0.2016, 0.0038, 0.3388], ["O", "16g", 0.2031, 0.2338, 0.6566]], "relaxed_in": "PBEsol", "starting_structure": "a measured one from the Crystallography Open Database"}, "notes_on_the_results": {"notes": ["Electronic permittivity ε∞, with the ions held: 3.73 along a, 2.89 along b and 3.17 along c, with a mean of 3.26. Well below the gap and above the vibrations, the mean gives a refractive index of 1.806, and the birefringence is 0.229.", "Born charges in e, as means over directions, with their range over an element's sites: Na +1.27 to +1.29, W +3.46 to +5.66, O −2.62 to −1.37.", "Static permittivity, with the ions free and the cell held: 13.3 along a, 6.31 along b and 7.93 along c, with a mean of 9.17. Of the 5.90 that the ions add to the mean, 1.06 comes from the vibration at 149 cm⁻¹ (kinetic energy 64% O, 24% W and 12% Na), 0.77 from that at 596 cm⁻¹ (97% O) and 0.57 from that at 249 cm⁻¹ (90% O). The lowest vibration that adds 0.1 or more is at 74 cm⁻¹ (67% W and 26% O), and adds 0.20. The polar vibrations' mean frequency, weighted by what each adds and taken over inverse squares, is 172 cm⁻¹.", "Optical vibrations at Γ, without the longitudinal shift, run from 31 to 964 cm⁻¹, and number 129. The lowest one's kinetic energy is 76% W and 20% O, and the highest one's 97% O. With the field that a long polar wave brings, the polar vibrations reach 961 cm⁻¹ at most, so the highest frequency is still the 964 of one that isn't polar."]}, "run_times": {"this_calculation": ["Our DFT code, PBEsol DFPT Γ-point phonons, permittivity and Born charges with their ground state (44 atoms, 16 k-points, further k-points of its own for the field's response): 1.8 min on 16 vCPUs (AMD EPYC)."]}}